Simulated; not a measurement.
{"formula": "CoPd2", "space_group": "C2/m", "property": "orbital make-up of the electronic states", "method": {"name": "r²SCAN, with Löwdin's projections of the states", "program": "our DFT code", "known_error": "In our tests on 61 crystals, our DFT code and VASP agreed within 0.05 eV on a centre and 1 point on a share nine times in ten, but another choice of orbitals often changes a share by 10 to 60% of itself, and typically moves a centre by 0.1 eV, or by 0.3 for an early metal's d and 0.7 for a metal's p."}, "notes": ["Our DFT code projects the states on free atoms' orbitals, made orthogonal by Löwdin's method, and our own script averages over energy, so counts and shares are approximate.", "A shell's centre is the mean energy of the middle 80% of its filled states, over all its element's atoms, and its marks are the means around their 10% and 90% points. Its count includes its share of the bonds, so a formally empty shell has one too.", "Energies are from the Fermi level, and states are counted down to −12 eV. A shell may have gaps between its marks, so its centre is a mean and needn't be a level. Weight in a distant band can pull a mark far out, and the centre too.", "Densities of states are of both spins, and are converged to about 5%, except beside narrow peaks and in dips. Those at the Fermi level are averaged over about 0.1 eV, so beside a steep edge they take in its tail.", "The rest of the states lies in shells that aren't named, such as most elements' outer s, or in no orbital, as between the atoms. Most metals' empty p shells aren't projected on, so their neighbours' counts and shares take in part of that weight.", "The remaining notes are on the crystal's structure and ground state.", "r²SCAN puts the magnetic metals Cr, Fe and Co too low in energy beside many of their compounds, so one that has been made can seem unstable, most of all where that element is among its competing phases.", "r²SCAN can give a metal moments that are too large, or that the real one lacks, and can choose the wrong order."], "caution": "The crystal's structure or ground state is in some doubt; see the notes after the results.", "values": {"filled_shells": {"Co 3d": {"electrons_per_atom": 7.6, "centre_eV": -3.11, "lower_mark_eV": -5.2, "upper_mark_eV": -0.9}, "Pd 4d": {"electrons_per_atom": 9.3, "centre_eV": -2.92, "lower_mark_eV": -5.0, "upper_mark_eV": -0.9}}, "states_at_the_fermi_level_per_eV_per_atom": 0.71, "mean_states_per_eV_per_atom_in_ranges_from_the_fermi_level": {"−1.5 to 0 eV": 1.34, "−0.3 to 0 eV": 0.75, "0 to 0.3 eV": 0.89, "0 to 1.5 eV": 0.78}, "shares_at_the_fermi_level_percent": {"Co 3d": 43, "Pd 4d": 42, "the rest": 15}, "states_at_the_fermi_level_per_eV_per_atom_of_its_element": {"Co 3d": 0.91, "Pd 4d": 0.45}}, "structure": {"cell": {"a": 10.216, "b": 2.736, "c": 6.204, "beta": 106.54}, "sites": [["Co", "4i", 0.1592, 0, 0.0309], ["Pd", "4i", 0.1846, 0, 0.6347], ["Pd", "4i", 0.4736, 0, 0.741]], "relaxed_in": "r²SCAN", "starting_structure": "a calculated one from the Alexandria database"}, "ground_state": {"method": "r²SCAN", "program": "our DFT code", "energy_above_hull_meV_per_atom": 30, "magnetic_order": "ferromagnetic"}, "notes_on_the_results": {"notes": ["Within 1.5 eV of the Fermi level the density of states, per eV and atom and averaged over about 0.1 eV, is highest (1.96) at −1.10 eV. Within 1.5 eV of the Fermi level it is lowest (0.32) at the upper end of that range.", "The remaining notes are on the crystal's structure and ground state.", "The crystal lies 30 meV per atom above another structure of this formula, one from Alexandria in space group I4/mmm."]}, "run_times": {"this_property": ["Our DFT code, r²SCAN single point with density of states (6 atoms, 1,014 k-points, 6,875-point k-mesh for the density of states, spin-polarised): 2.4 min on 16 vCPUs (AMD EPYC)."]}}